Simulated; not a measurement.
{"formula": "K2Mn3O7", "space_group": "P-1", "property": "electric field gradients and quadrupole couplings", "method": {"name": "r²SCAN+U (U = 1.7 eV on Mn)", "program": "dft", "known_error": "In our tests on 74 crystals, none a known magnet or with a U, 83 quadrupole couplings lay typically 10% from the measured ones, but small ones can be far off, and in four salts with nearly degenerate d orbitals Fe's Mössbauer splittings were mostly 1.6 to 3 times too large."}, "notes": ["The gradients are for atoms at rest. Vzz is the tensor's principal value of largest size. A coupling is the size of eQVzz/h, for the isotope's tabulated quadrupole moment Q (Stone, IAEA, INDC(NDS)-0833, 2021). A site's number counts its element's sites in the structure's order.", "The gradients are those of the magnetic state, whose order, uneven filling of the orbitals or slight distortion can give a site a gradient or an asymmetry that the structure's symmetry forbids. Where it makes a site's atoms differ, the largest is given. An NQR line leaves out the hyperfine field of that order, which would split it.", "The remaining notes are on the crystal's structure and ground state.", "In our tests on oxides, the gap in r²SCAN with a U missed measured ones by 0.5 eV on average, and was about as often too wide as too narrow.", "r²SCAN+U can choose the wrong magnetic order, or give one to a crystal that really has none."], "caution": "Some of these results are doubtful; see the notes after them.", "values": {"sites": {"K1": {"Vzz_1e21_V_per_m2": -6.23, "asymmetry": 0.26, "isotope": "39K", "quadrupole_coupling_size_MHz": 9.08, "highest_NQR_line_MHz": 4.59}, "K2": {"Vzz_1e21_V_per_m2": -5.74, "asymmetry": 0.19, "isotope": "39K", "quadrupole_coupling_size_MHz": 8.38, "highest_NQR_line_MHz": 4.21}, "Mn1": {"Vzz_1e21_V_per_m2": 2.89, "asymmetry": 0.62, "Vzz_axis": "at 71° to its shortest bond (to O)", "isotope": "55Mn", "quadrupole_coupling_size_MHz": 23.0, "highest_NQR_line_MHz": 6.49}, "Mn2": {"Vzz_1e21_V_per_m2": 2.96, "asymmetry": 0.88, "Vzz_axis": "at 69° to its shortest bond (to O)", "isotope": "55Mn", "quadrupole_coupling_size_MHz": 23.6, "highest_NQR_line_MHz": 6.38}, "Mn3": {"Vzz_1e21_V_per_m2": 2.7, "asymmetry": 0.83, "Vzz_axis": "at 67° to its shortest bond (to O)", "isotope": "55Mn", "quadrupole_coupling_size_MHz": 21.5, "highest_NQR_line_MHz": 5.86}, "O1": {"Vzz_1e21_V_per_m2": -9.92, "asymmetry": 0.44, "isotope": "17O", "quadrupole_coupling_size_MHz": 6.14, "highest_NQR_line_MHz": 1.78}, "O2": {"Vzz_1e21_V_per_m2": -9.86, "asymmetry": 0.4, "isotope": "17O", "quadrupole_coupling_size_MHz": 6.1, "highest_NQR_line_MHz": 1.78}, "O3": {"Vzz_1e21_V_per_m2": -3.41, "asymmetry": 0.17, "isotope": "17O", "quadrupole_coupling_size_MHz": 2.11, "highest_NQR_line_MHz": 0.629}, "O4": {"Vzz_1e21_V_per_m2": -2.87, "asymmetry": 0.06, "isotope": "17O", "quadrupole_coupling_size_MHz": 1.78, "highest_NQR_line_MHz": 0.533}, "O5": {"Vzz_1e21_V_per_m2": -9.9, "asymmetry": 0.44, "isotope": "17O", "quadrupole_coupling_size_MHz": 6.13, "highest_NQR_line_MHz": 1.78}, "O6": {"Vzz_1e21_V_per_m2": -2.61, "asymmetry": 0.15, "isotope": "17O", "quadrupole_coupling_size_MHz": 1.61, "highest_NQR_line_MHz": 0.482}, "O7": {"Vzz_1e21_V_per_m2": -3.35, "asymmetry": 0.23, "isotope": "17O", "quadrupole_coupling_size_MHz": 2.08, "highest_NQR_line_MHz": 0.616}}}, "structure": {"cell": {"a": 7.044, "b": 7.626, "c": 7.59, "alpha": 109.89, "beta": 99.71, "gamma": 117.62}, "sites": [["K", "2i", 0.1888, 0.1954, 0.3928], ["K", "2i", 0.2491, 0.2941, -0.027], ["Mn", "2i", 0.1406, 0.6425, 0.4201], ["Mn", "2i", 0.2792, 0.7805, 0.8588], ["Mn", "2i", 0.4231, 0.9192, 0.2786], ["O", "2i", 0.0352, 0.3697, 0.2005], ["O", "2i", 0.1241, 0.7911, 0.2784], ["O", "2i", 0.1823, 0.5246, 0.614], ["O", "2i", 0.2496, 0.9067, 0.6788], ["O", "2i", 0.3562, 0.6897, 0.041], ["O", "2i", 0.3844, 0.0462, 0.1082], ["O", "2i", 0.4584, 0.8009, 0.4582]], "relaxed_in": "r²SCAN+U (U = 1.7 eV on Mn)", "starting_structure": "a guess, made by putting other elements into another crystal's structure, and relaxing or resizing it with learned potentials"}, "ground_state": {"method": "r²SCAN+U", "program": "dft", "energy_above_hull_meV_per_atom": 0, "magnetic_order": "ferromagnetic", "kind_of_order_is_decided_in_this_method": false}, "notes_on_the_results": {"notes": ["By Löwdin's projections, Mn1's d orbitals hold 4.98 electrons, and dxy + dx²−y² − (dxz + dyz)/2 − dz² is +0.04, with z along the axis of Vzz; Mn2's d orbitals hold 4.98 electrons, and dxy + dx²−y² − (dxz + dyz)/2 − dz² is +0.05, with z along the axis of Vzz; Mn3's d orbitals hold 4.99 electrons, and dxy + dx²−y² − (dxz + dyz)/2 − dz² is +0.04, with z along the axis of Vzz. These counts move charge from anions to cations, so they compare only between sites with like neighbours, and to about 0.03 electron. A positive imbalance makes Vzz more positive, but uneven p orbitals, which aren't counted, often outweigh it.", "Where the asymmetry is near 1, Vzz's sign and axis say little.", "The remaining notes are on the crystal's structure and ground state.", "The crystal's relaxation moved far from the starting structure.", "The magnetic order is undecided, since the lowest states are too close to rank with confidence.", "The gap depends on the order: in r²SCAN+U and on the same k-points, another state, with opposed spins and no net moment, has a gap that is 0.21 eV wider."]}, "run_times": {"this_property": ["r²SCAN+U single point with electric field gradients (24 atoms, 180 k-points, spin-polarised): 65 s on 16 vCPUs (Intel Xeon).", "r²SCAN+U single point (24 atoms, 180 k-points, spin-polarised): 1.8 min on 16 vCPUs (Intel Xeon).", "Together these used 47 vCPU-minutes."]}}